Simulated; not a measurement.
{"formula": "Cs2PbIBrCl2", "space_group": "I4mm", "property": "effective masses", "method": {"name": "r²SCAN+rVV10 without spin–orbit coupling or phonons, as the bare bands' conductivity masses, averaged over each edge's carriers at 300 K", "program": "The DFT code and BoltzTraP2 26.3.1", "known_error": "Without spin–orbit coupling, masses in compounds of Tl, Pb, Bi, Po or At can be far off, and in our tests on two lead chalcogenides were about four times the measured ones or more."}, "notes": ["A carrier's mass is the harmonic mean over directions.", "The distance to the next band is the least at one k-point, among the states within 0.1 eV of the edge.", "Spin–orbit coupling on its heavy atoms can change the masses markedly.", "Values are capped at 50 mₑ. A heavier mass is only rough, and the interpolation's noise can make it far too light.", "Coordinates of k are in the reciprocal axes of the conventional cell.", "The remaining notes are on the crystal's structure and ground state.", "Without spin–orbit coupling, the gap in r²SCAN+rVV10 of a halide of Tl or Pb is typically about 10% too narrow.", "With spin–orbit coupling a gap in r²SCAN+rVV10 is usually too narrow, so it needn't be nearer the real one than the gap without."], "values": {"electron_mass_mₑ": 0.41, "electron_masses_by_direction_mₑ": {"in the ab plane": 0.29, "along c": 2.7}, "electron_density_of_states_mass_mₑ": 0.82, "effective_density_of_conduction_states_at_300_K_per_cm3": 1.9e+19, "conduction_bottom_at": "zone-boundary point k = (0.5, 0.5, 0)", "distance_to_the_next_conduction_band_eV": 0.0, "hole_mass_mₑ": 0.48, "hole_masses_by_direction_mₑ": {"in the ab plane": 0.32, "along c": "over 50"}, "hole_density_of_states_mass_mₑ": 1.2, "effective_density_of_valence_states_at_300_K_per_cm3": 3.4e+19, "valence_top_at": "zone-boundary point k = (0.5, 0.5, 0)", "distance_to_the_next_valence_band_eV": 0.85}, "structure": {"cell": {"a": 5.622, "c": 18.43}, "sites": [["Cs", "2a", 0, 0, 0], ["Cs", "2a", 0, 0, 0.2647], ["Pb", "2a", 0, 0, 0.6234], ["I", "2a", 0, 0, 0.7986], ["Br", "2a", 0, 0, 0.4627], ["Cl", "4b", 0, 0.5, 0.1274]], "relaxed_in": "r²SCAN+rVV10", "starting_structure": "a calculated one from the Open Quantum Materials Database"}, "ground_state": {"method": "r²SCAN+rVV10", "program": "dft", "energy_above_hull_meV_per_atom": 8, "magnetic_order": "none"}, "notes_on_the_results": {"notes": ["Holes, whose edge lies at the zone-boundary point k = (0.5, 0.5, 0): 0.32 mₑ in the ab plane and 1500 along c, with a harmonic mean of 0.48. Their density-of-states mass, with all bands and valleys, is 1.23 mₑ. At the edge's own wavevector, the next band lies 0.95 eV lower. Among the states within 0.1 eV of the edge, that vertical distance falls to about 0.85 eV."]}, "run_times": {"this_property": ["r²SCAN+rVV10 single point with band energies (7 atoms, 32 k-points, bands at 30 k-points): 27 s on 4 vCPUs (Intel Xeon).", "r²SCAN+rVV10 single point with band energies, 5 runs (7 atoms, 32 k-points): from 11 s (bands at 254 k-points) to 23 s (bands at 169 k-points) on 16 vCPUs (Intel Xeon), summing to 91 s.", "BoltzTraP2, band interpolation and Boltzmann transport (7 atoms, 3 bands, 530 irreducible k-points): 10 s on 4 vCPUs (Intel Xeon).", "Together these used 27 vCPU-minutes."]}}